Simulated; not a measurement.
{"formula": "Ce2HfTaN5", "space_group": "Cmc2_1", "property": "altermagnetism and spin splitting", "method": {"name": "r²SCAN", "program": "The DFT code and BoltzTraP2 26.3.1", "known_error": "Its classing of a given order agreed with a second analysis for all 137 antiferromagnets in our tests, and r²SCAN overstated the largest splitting by 40% in the one metal that we set against photoemission (Yang et al., arXiv:2405.12575)."}, "notes": ["The remaining notes are on the crystal's structure and ground state.", "r²SCAN leaves the 4f electron of trivalent Ce at the Fermi level, which can make an insulator a metal. A partly filled 4f shell has several states in r²SCAN, and a calculation can end in one that is up to 0.1 eV per atom above the lowest.", "r²SCAN can give a metal moments that are too large, or that the real one lacks, and can choose the wrong order."], "caution": "Some of these results are doubtful; see the notes after them.", "structure": {"cell": {"a": 3.394, "b": 13.647, "c": 10.743}, "sites": [["Ce", "4a", 0, 0.1135, 0], ["Ce", "4a", 0, 0.1439, 0.4177], ["Hf", "4a", 0, 0.2209, 0.6948], ["Ta", "4a", 0, 0.4818, 0.2333], ["N", "4a", 0, 0.0571, 0.6522], ["N", "4a", 0, 0.2778, 0.0506], ["N", "4a", 0, 0.3099, 0.3185], ["N", "4a", 0, 0.3769, 0.6914], ["N", "4a", 0, 0.4949, 0.9107]], "relaxed_in": "r²SCAN", "starting_structure": "a calculated one from the Alexandria database"}, "values": {"is_altermagnet": true, "largest_spin_moment_within_a_sphere_μB": 0.79, "wave_type": "d", "mean_splitting_in_the_top_1_eV_of_filled_states_eV": 0.007, "mean_splitting_in_the_bottom_1_eV_of_empty_states_eV": 0.012, "largest_splitting_in_those_filled_states_eV": 0.089, "largest_spin_polarisation_of_a_current_percent": 40, "is_clearly_below_other_sorts_of_order": false, "best_other_order_less_best_altermagnet_meV_per_magnetic_atom": null}, "ground_state": {"method": "r²SCAN", "program": "dft", "energy_above_hull_meV_per_atom": 37, "magnetic_order": "antiferromagnetic", "kind_of_order_is_decided_in_this_method": false}, "notes_on_the_results": {"notes": ["In the calculated order, spins are parallel out to 3.82 Å, and opposed in all of the Ce1–Ce2 pairs at 4.51 Å and in none at 4.96 Å. An element's sites are numbered as they come in the structure. The real crystal's pattern can be another.", "It is an altermagnet, of d-wave type. No translation or inversion takes one spin's atoms to the other's, but a twofold screw rotation does. So the two spins' bands are split, with a sign that changes across two surfaces through Γ. Of the orders that were searched, the best that isn't an altermagnet came out no higher than it. That compares the best order of each sort on the structure and k-points of the search's rougher runs, and so leaves out what each gains by relaxing. An order that alternates from cell to cell is no altermagnet. For each of the 7 distinct ways to double the cell, the one that is most like this order was also run, with no atom moved from this order's own relaxed structure. The lowest of those, which alternates across the (001) planes, lies within 4 meV per Ce of it, which is too close to rank.", "The splittings leave out spin–orbit coupling, and are between each band and the same band of the other spin at its k-point. A mean splitting is over a mesh of 1,009 k-points that is skewed to keep off the planes where symmetry allows no splitting. The largest splitting found in the top 1 eV of the filled states is 0.089 eV, between −0.28 and −0.19 eV from the Fermi level, at a point near k = (0, 0.39, 0.31). Bands are paired in order of energy, which understates a splitting where they cross. By BoltzTraP2, at 300 K and with one relaxation time for both spins, a current is polarised by up to 40%, one way roughly along [3 0 1] and the other way roughly along [3 0 −1]. Here k is in the reciprocal axes of the conventional cell.", "The remaining notes are on the crystal's structure and ground state.", "The magnetic order is undecided, since the lowest states are too close to rank with confidence.", "A distortion to a lower symmetry shifts atoms by up to 0.02 Å, which is averaged out in the structure that is given."]}, "run_times": {"this_property": ["r²SCAN single point with band energies (18 atoms, 408 k-points, bands at 504 k-points, spin-polarised): 7.9 min on 16 vCPUs (Intel Xeon).", "BoltzTraP2, band interpolation and Boltzmann transport for one spin (18 atoms, 7 bands, 426 irreducible k-points): 3 s on 16 vCPUs (AMD EPYC).", "r²SCAN single point, 8 runs (spin-polarised): from 98 s to 6.2 min (both of those: 36 atoms, 96 k-points) on 16 vCPUs (Intel Xeon), summing to 28 min.", "Together these used 9.5 vCPU-hours."]}}